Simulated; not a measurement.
{"series": "Co(Me-amd)* (Me-amd is N,N'-dimethylacetamidinate, C4H9N2), on the clean faces of conductors", "what_changes": "the face", "about": "These values are gathered from the members' own records, and the series may have further members that aren't given here. A pair of members is compared in the methods that have both. The methods disagree on it if two put it in opposite orders, each by more than any stated margin, and it's otherwise too close to tell if one is within that margin. Signs are counted likewise. A percentage is null where the mean size is within the margin. Agreement between methods doesn't show that they're right.", "quantities": [{"quantity": "the energy of Co(solid) + 4 CH4(g) + 2 NH3(g) → Co(Me-amd)* + 6.5 H2(g), in eV", "methods_and_checks": ["Plane-wave PAW DFT. rev-vdW-DF2 made the structures and vibrations, from starts that learned potentials proposed, and r²SCAN+rVV10, optB88-vdW and RPBE are single points on those structures. optB88-vdW is close kin to rev-vdW-DF2, so their agreement shows little, and RPBE has no dispersion, so it binds large fragments too weakly. A star marks what is adsorbed. Each fragment is alone in its cell on a clean face, where a film that grows is crowded and rough. Energies are electronic, with no zero-point energy unless they say so. Against 9 binding energies of H, O and small molecules on Ru, Rh and Ir, derived from measurements, the mean absolute error was 0.33 eV (29% of the mean size) in rev-vdW-DF2, 0.49 (43%) in r²SCAN+rVV10, 0.33 (29%) in optB88-vdW and 0.29 (25%) in RPBE. In rev-vdW-DF2, all of them were too strong. RPBE's error is mostly that of NH₃ and two alkanes, which it binds too weakly or not at all. In rev-vdW-DF2, 7 differences between them of over 0.2 eV (0.61 on average) were 25% off, and 100% had the right sign. So rev-vdW-DF2 missed our pass mark (0.2 eV and 25%, with differences under 50% off and 85% right in sign). Trends between faces are barely tested. No measured case had a halogen, a precursor or a large ligand, or was on Mo or a compound. In all 26 whole reactions that were checked against tabulated enthalpies (of metal halides, carbonyls and RuO₄), all four methods put the way from the gaseous precursor to the film too far uphill, by a mean 1.6 to 1.9 eV a molecule (47% to 57% of the mean size). Their spread doesn't show this error, and how it's shared among the steps is unknown."], "members": [{"member": "Co(0001)", "rev-vdW-DF2": 4.17, "r²SCAN+rVV10": 4.51, "optB88-vdW": 3.98, "RPBE": 6.35}, {"member": "CoAl(110)", "note": "It has a moment, but r²SCAN+rVV10 would make the whole slab a magnet. So that method ran without spin, and its energy includes rev-vdW-DF2's change with spin, of -0.36 eV. The solid metal has r²SCAN+rVV10's own change with spin, which is larger than rev-vdW-DF2's. So no energy against it is given in that method where the surface takes rev-vdW-DF2's.", "rev-vdW-DF2": 4.04, "optB88-vdW": 3.89, "RPBE": 5.98}, {"member": "CoSi(100)", "note": "It has a moment, but r²SCAN+rVV10 would make the whole slab a magnet. So that method ran without spin, and its energy includes rev-vdW-DF2's change with spin, of -0.04 eV.", "rev-vdW-DF2": 3.18, "r²SCAN+rVV10": 3.87, "optB88-vdW": 3.03, "RPBE": 5.14}, {"member": "CoSi₂(110)", "rev-vdW-DF2": 1.97, "r²SCAN+rVV10": 2.49, "optB88-vdW": 1.96, "RPBE": 3.94}, {"member": "CoSi₂(111)", "rev-vdW-DF2": 2.47, "r²SCAN+rVV10": 3.11, "optB88-vdW": 2.34, "RPBE": 4.08}], "agreement": {"margin": 0.05, "all methods but RPBE": {"on_each_member's_sign": {"agree": 5, "disagree": 0}, "on_each_pair's_order": {"agree": 10, "disagree": 0}}, "all methods": {"on_each_member's_sign": {"agree": 5, "disagree": 0}, "on_each_pair's_order": {"agree": 10, "disagree": 0}}, "optB88-vdW against rev-vdW-DF2": {"on_each_member's_sign": {"agree": 5, "disagree": 0}, "on_each_pair's_order": {"agree": 10, "disagree": 0}, "mean_difference": -0.126, "mean_absolute_difference_as_percent_of_the_mean_size": 4.0, "mean_absolute_difference_in_changes_between_members_as_percent_of_their_mean_size": 6.4}, "r²SCAN+rVV10 against rev-vdW-DF2": {"on_each_member's_sign": {"agree": 4, "disagree": 0}, "on_each_pair's_order": {"agree": 6, "disagree": 0}, "mean_difference": 0.547, "mean_absolute_difference_as_percent_of_the_mean_size": 18.6, "mean_absolute_difference_in_changes_between_members_as_percent_of_their_mean_size": 16.0}, "RPBE against rev-vdW-DF2": {"on_each_member's_sign": {"agree": 5, "disagree": 0}, "on_each_pair's_order": {"agree": 10, "disagree": 0}, "mean_difference": 1.93, "mean_absolute_difference_as_percent_of_the_mean_size": 61.0, "mean_absolute_difference_in_changes_between_members_as_percent_of_their_mean_size": 19.6}}}]}